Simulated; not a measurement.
{"formula": "C5H5AgO4", "space_group": "P2_1", "property": "band gap under pressure", "method": {"name": "r²SCAN+rVV10, from cells of slightly less and more volume with the shape and atoms relaxed, at 0 K", "program": "dft", "known_error": "In our tests of r²SCAN on nine mostly stiff crystals without moments, the gap's dE/d ln V was on average 1.0 eV from the measured one and its dE/dP 7 meV per GPa, though a soft crystal's error per GPa can be many times that."}, "notes": ["Its molecules, chains or layers are only weakly bound to one another, so the modulus, and any slope per GPa, is rough.", "The remaining notes are on the crystal's structure and ground state.", "r²SCAN+rVV10 puts Cu's and Ag's filled d levels too high, so such a compound's gap is typically 0.6 to 1.1 eV too narrow, and can close."], "caution": "Some of these results are doubtful; see the notes after them.", "values": {"gap_slope_with_pressure_meV_per_GPa": -0.1, "gap_slope_with_log_volume_eV": 0.0, "least_direct_gap_slope_with_log_volume_eV": 0.99, "hydrostatic_bulk_modulus_GPa": 17.1}, "structure": {"cell": {"a": 9.316, "b": 5.282, "c": 12.572, "beta": 108.27}, "sites": [["Ag", "2a", 0.1643, 0, 0.2772], ["Ag", "2a", 0.3215, 0.5562, 0.2958], ["H", "2a", 0.0748, 0.269, 0.6437], ["H", "2a", 0.1095, 0.0219, 0.0543], ["H", "2a", 0.1423, 0.6879, 0.8901], ["H", "2a", 0.1607, 0.7022, 0.6624], ["H", "2a", 0.2599, 0.1507, 0.6739], ["H", "2a", 0.261, 0.37, 0.0236], ["H", "2a", 0.265, 0.8106, 0.081], ["H", "2a", 0.3284, 0.568, 0.7546], ["H", "2a", 0.3371, 0.8224, 0.5627], ["H", "2a", 0.412, 0.1911, 0.111], ["C", "2a", 0.0176, 0.0354, 0.8395], ["C", "2a", 0.1599, 0.8907, 0.9046], ["C", "2a", 0.1672, 0.2978, 0.5097], ["C", "2a", 0.1838, 0.3033, 0.6319], ["C", "2a", 0.2069, 0.9678, 0.0289], ["C", "2a", 0.2504, 0.5643, 0.6696], ["C", "2a", 0.3166, 0.1852, 0.0342], ["C", "2a", 0.3297, 0.623, 0.5821], ["C", "2a", 0.3713, 0.1404, 0.935], ["C", "2a", 0.485, 0.4995, 0.6194], ["O", "2a", 0.0334, 0.2616, 0.8161], ["O", "2a", 0.1056, 0.4149, 0.1803], ["O", "2a", 0.1018, 0.1414, 0.4407], ["O", "2a", 0.2357, 0.4992, 0.4811], ["O", "2a", 0.284, 0.9637, 0.8665], ["O", "2a", 0.409, 0.1279, 0.3162], ["O", "2a", 0.474, 0.2391, 0.9114], ["O", "2a", 0.4927, 0.273, 0.5914]], "relaxed_in": "r²SCAN+rVV10", "starting_structure": "a measured one from the Crystallography Open Database"}, "ground_state": {"method": "r²SCAN+rVV10", "program": "dft", "energy_above_hull_meV_per_atom": 205, "band_gap_eV": 3.51, "magnetic_order": "none"}, "notes_on_the_results": {"notes": ["With 2% less and more volume (steps of 0.02 in ln V), and the shape and atoms relaxed, the pressure changes by +0.37 and −0.32 GPa, which is a bulk modulus of 17.1 GPa. Each 1% of volume changes a by 0.54%, b by 0.33% and c by 0.33%, and the angles too.", "The r²SCAN+rVV10 gap changes by 0 meV when squeezed and by 0 meV when stretched, so dE/d ln V is 0.00 eV and dE/dP is −0.1 meV per GPa.", "The least direct gap changes by −20 meV when squeezed and by +20 meV when stretched, so its dE/d ln V is 0.99 eV and its dE/dP is −58.2 meV per GPa.", "A slope of under 1 eV in the volume is within the method's error, so even its sign is unsure.", "The remaining notes are on the crystal's structure and ground state.", "Its volume ends 7% smaller than in the measured structure from which it began. The calculation leaves out thermal and zero-point expansion."]}, "run_times": {"this_property": ["r²SCAN+rVV10 relaxation in a fixed cell, 9 runs (60 atoms, 72 k-points): from 90 s (1 step) to 5.5 min (10 steps) on 16 vCPUs, summing to 33 min.", "r²SCAN+rVV10 single point with band energies, 3 runs (60 atoms, 18 k-points): from 18 s (bands at 33 k-points) to 47 s (bands at 36 k-points) on 16 vCPUs, summing to 1.7 min.", "Together these used 9.4 vCPU-hours."]}}